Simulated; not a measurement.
{"film": "amorphous GeS₂", "guest": "Cu", "method": "Plane-wave PAW DFT in our DFT code, at Γ, in fixed periodic cells with one added atom of the guest. Many starts were proposed by a learned potential, and r²SCAN found every structure here, with a cutoff of 330 eV, coarse grids and a held total spin. Energies are single points at those structures, with a free spin and the program's search for lower electronic states, in r²SCAN, r²SCAN+rVV10 and PBEsol at 570 eV, and in HSE06 and DD-PBE0 at 510 eV. (The cutoffs are smooth, and the program's warnings quote their upper ends, 10% higher.) Another method may prefer another site, spin or path than r²SCAN's. DD-PBE0 is PBE0 with 1/ε∞ of exact exchange, here 0.23. A full shell with a wide gap was tested for a magnetic state only in r²SCAN. There is no spin–orbit coupling, and no thermal or zero-point term. A cell's highest filled and lowest empty Kohn–Sham levels are given where they lie at the guest, shifted for its images, which can put them outside the gap.", "cells": "The film is modelled by 6 periodic cells, with no surface, which were chosen from 10 for a low energy and a wide gap. First a learned NEP potential quenched them from the melt at a median rate of about 0.5 K/ps under 0.3 GPa, and the learned PET-MAD-S 1.6 annealed those. r²SCAN, in an earlier build of our DFT code, then aged each by keeping whichever of over 100 local disturbances lowered it, and r²SCAN+rVV10 relaxed it to zero stress. This record uses 2 of them. ", "check_against_measurements": "We found no measured energy of solution or charge level to check these against. In As₂Se₃, cells with Cu, Ag or Au are stablest at −1 at mid-gap, while tracers of all three drift as about +1 in the real glass. In HSE06, +1 lies under 0.1 eV higher (4% of the gap or less). The guest's Bader charge is nearly the same at both, so the glass holds the two further electrons. Ten ions' bonds in silica, two silicate glasses and As₂Se₃ were a mean of 3.7% from those in X-ray absorption, and mostly too long, which missed our mark of 3%. The measured ions have compensating charges nearby, which these lack, and six are in a glass of another composition.", "known_errors": "Cells scatter by a median 0.14 eV, and in 10 trials another seed's first search moved the stablest energy by a mean of 0.15 eV (each about 6% of a typical one), and at worst by 0.65 eV. In cells four times as large, 9 energies at charge +1 moved by a mean of 0.02 eV (about 1%), 16 at +2 by 0.10 eV (2%), and 10 at higher charges by 0.25 eV (5%), and at worst by 0.53 eV. About a tenth of charged sites have a potential that is centred away from the guest, and can be further off. VASP's r²SCAN, at the same structures, differed from 21 energies of solution by a mean of 0.04 eV (1.5%). A search twice as hard found a site over 0.1 eV lower for 16 of 81 charges, and ended that much higher for 3. Real films have rarer and deeper sites, and other defects, than a few small cells do, and their density may differ.", "film_alone": {"atoms_in_a_cell": {"Ge": 34, "S": 68}, "density_g_per_cm3": 2.77, "r²SCAN_permittivity_at_Γ_as_a_median_of_three_cells": {"static": 6.29, "optical": 4.33}, "flaws_summed_over_these_cells": {"Ge with 2 bonds": 3, "Ge with 3 bonds": 2}}, "definitions": "An energy of solution is that of moving one atom from its own crystal (fcc Cu, relaxed in each semilocal method on a dense mesh), or from the vacuum, to the lowest site found in a cell. Any electrons go to or from the middle of that method's gap. A real contact sets another Fermi level, and each eV higher adds the charge × 1 eV, so a negative energy needn't mean that the metal dissolves. A charge is the whole cell's, and needn't be the guest's oxidation state. Its images are corrected by Kumagai and Oba's scheme. Charges from −1 to +2 were tried. A learned potential relaxed over 100 starts in a cell, in its voids and its bonds, and at each charge r²SCAN relaxed the lowest few and some others. In cell 1 r²SCAN also started from low sites found there for Ta, Mo and Rh. The guest replaces no atom, so a slow reaction with the film could end lower. A charge has values only if r²SCAN leaves no loose electron, hole or spin in the film in at least half of the cells, though the film's own bonds may take up or give a pair of electrons. A level under 0 or over the gap lies in a band. Two of the film's atoms count as bonded up to 0.33 Å over their covalent radii's sum, unless both are Si, Ge, B or P and they share two or more N, O or C neighbours. A bond is listed as broken or made only if their distance also changes by over 0.5 Å, and a metal's contacts with metals, Si or Ge aren't listed.", "stablest_charge_at_mid-gap": {"r²SCAN": "−1", "r²SCAN+rVV10": "−1", "PBEsol": "−1", "HSE06": "−1", "DD-PBE0": "−1"}, "its_mean_energy_of_solution_eV": {"from_its_crystal": {"r²SCAN": -0.55, "r²SCAN+rVV10": -0.55, "PBEsol": -0.37}, "from_the_free_atom": {"r²SCAN": -4.45, "r²SCAN+rVV10": -4.68, "PBEsol": -4.44, "HSE06": -3.71, "DD-PBE0": -3.73}}, "references'_moments_μB": {"the_free_atom": 1.0}, "methods_agree_on": {"the_stablest_charge": true, "the_sign_from_its_crystal": true, "the_sign_from_the_free_atom": true}, "by_charge": {"−1": {"mean_from_its_crystal_eV": {"r²SCAN": -0.55, "r²SCAN+rVV10": -0.55, "PBEsol": -0.37}, "mean_from_the_free_atom_eV": {"r²SCAN": -4.45, "r²SCAN+rVV10": -4.68, "PBEsol": -4.44, "HSE06": -3.71, "DD-PBE0": -3.73}, "r²SCAN_lowest_sites": {"cell 1": {"from_its_crystal_eV": -0.3, "charge_correction_in_that_eV": 0.15, "film's_bonds_changed": {"broken": {"Ge–S": 1, "S–S": 1}, "made": {"Ge–S": 4}}, "neighbours_Å": "S 2.22, S 2.25, S 2.25", "guest's_Bader_charge_e": 0.56, "cell's_moment_μB": 0, "atoms_within_3.6_Å_of_the_guest_xyz": "S 2.01 0.06 0.94; S -1.17 -1.82 -0.63; S -1.31 1.83 0.07; S 1.78 -0.94 -2.30; S 0.63 2.39 -2.31; Ge 2.02 2.15 1.67"}, "cell 2": {"from_its_crystal_eV": -0.8, "charge_correction_in_that_eV": 0.19, "film's_bonds_changed": {"broken": {"S–S": 1}, "made": {"Ge–S": 1}}, "neighbours_Å": "S 2.20, S 2.20, S 2.21", "guest's_Bader_charge_e": 0.52, "cell's_moment_μB": 0, "highest_filled_level": {"share_on_the_guest": 0.32}, "atoms_within_3.6_Å_of_the_guest_xyz": "S -0.91 -2.00 0.01; S -0.87 1.24 -1.59; S 1.79 0.73 1.07; Ge 0.37 0.34 -3.08; Ge 3.26 0.53 -0.63; Ge 1.84 -0.97 2.68; S 0.02 0.02 3.48; Ge 0.03 -2.95 -1.87"}}}, "+1": {"mean_from_its_crystal_eV": {"r²SCAN": 0.18, "r²SCAN+rVV10": 0.18, "PBEsol": 0.04}, "mean_from_the_free_atom_eV": {"r²SCAN": -3.72, "r²SCAN+rVV10": -3.95, "PBEsol": -4.04, "HSE06": -3.1, "DD-PBE0": -3.12}, "r²SCAN_lowest_sites": {"cell 1": {"from_its_crystal_eV": 0.33, "charge_correction_in_that_eV": 0.21, "film's_bonds_changed": "none", "neighbours_Å": "S 2.20, S 2.22, S 2.24", "guest's_Bader_charge_e": 0.55, "cell's_moment_μB": 0, "atoms_within_3.6_Å_of_the_guest_xyz": "S -1.29 1.34 -1.18; S 0.43 0.62 2.09; S 0.93 -1.76 -1.03; Ge -0.26 -1.32 3.10; S -1.21 -2.72 1.67; Ge 0.39 -3.51 0.35"}, "cell 2": {"from_its_crystal_eV": 0.02, "charge_correction_in_that_eV": 0.18, "film's_bonds_changed": {"made": {"Ge–S": 1}}, "neighbours_Å": "S 2.19, S 2.20, S 2.21", "guest's_Bader_charge_e": 0.54, "cell's_moment_μB": 0, "atoms_within_3.6_Å_of_the_guest_xyz": "S -1.47 1.41 -0.81; S 2.08 0.68 0.28; S -0.35 -2.18 0.17; Ge -0.46 -2.23 -2.04; S 1.24 -1.07 -3.08"}}}}, "charges_with_no_value": {"0": "In r²SCAN much of the spin lies in the film, away from the guest, in most or all of the cells.", "+2": "In r²SCAN a hole lies in the film, or in a new bond between its anions, in most or all of the cells."}, "doubts": ["Some of these results are doubtful; see the notes after them."], "notes_on_the_results": {"doubts": ["No lower charge than the stablest was tried.", "At charge −1 in cell 1, the guest binds to or undoes a flaw of the cell's own (Ge with 2 bonds), which may hold some of the charge, and may be rarer in a real film.", "At charge −1 in cell 2, the guest binds to or undoes a flaw of the cell's own (Ge with 3 bonds), which may hold some of the charge, and may be rarer in a real film.", "At charge +1 in cell 2, the guest binds to or undoes a flaw of the cell's own (Ge with 3 bonds), which may hold some of the charge, and may be rarer in a real film."]}, "run_times": ["the guest's starting places, by geometry alone, 2 runs: 9 to 14 s each on 4 vCPUs (AMD EPYC).", "relaxations with a learned potential, and not DFT, 16 runs (103 atoms): 4 to 24 s each on one shared H100.", "relaxations at each charge, in r²SCAN at the searches' cutoff, in our DFT code, 2 runs (103 atoms): 60 to 79 s each on one H200.", "relaxations at each charge, in r²SCAN at the searches' cutoff, in our DFT code, 2 runs (103 atoms): 412 to 713 s each on 4 vCPUs (AMD EPYC 9755).", "relaxations of the film with the guest taken out, in r²SCAN at the searches' cutoff, in our DFT code, 3 runs (102 atoms): 365 to 518 s each on 4 vCPUs (AMD EPYC, Intel Xeon).", "single points in r²SCAN, with the search for lower states, in our DFT code, 3 runs (102 atoms): 79 to 211 s each on 8 vCPUs (AMD EPYC).", "single points in r²SCAN, then r²SCAN+rVV10, then PBEsol, with the search for lower states, in our DFT code, 6 runs (102 to 103 atoms): 80 to 563 s each on 8 vCPUs (AMD EPYC).", "single points in HSE06, then DD-PBE0, with the search for lower states, in our DFT code, 5 runs (102 to 103 atoms): 15 to 42 s each on one H200.", "single points in HSE06, then DD-PBE0, with the search for lower states, in our DFT code (103 atoms): 26 s on one H100.", "the free atom in r²SCAN, in our DFT code (1 atoms): 21 s on 8 vCPUs (AMD EPYC).", "the free atom in r²SCAN+rVV10, in our DFT code (1 atoms): 31 s on 8 vCPUs (AMD EPYC).", "the free atom in PBEsol, in our DFT code (1 atoms): 10 s on 8 vCPUs (AMD EPYC).", "the free atom in HSE06, in our DFT code (1 atoms): 35 s on 8 vCPUs (AMD EPYC).", "the free atom in DD-PBE0, in our DFT code (1 atoms): 31 s on 8 vCPUs (AMD EPYC).", "the guest's own crystal, relaxed in r²SCAN, in our DFT code (1 atoms): 8 s on 8 vCPUs (AMD EPYC).", "the guest's own crystal, relaxed in r²SCAN+rVV10, in our DFT code (1 atoms): 10 s on 8 vCPUs (AMD EPYC).", "the guest's own crystal, relaxed in PBEsol, in our DFT code (1 atoms): 7 s on 8 vCPUs (AMD EPYC)."]}